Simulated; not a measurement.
{"formula": "Ba3BiTe", "space_group": "P2_1/m", "property": "magnetic moments under pressure", "method": {"name": "r²SCAN+rVV10, from cells of slightly less and more volume with the shape and atoms relaxed, at 0 K", "program": "dft", "known_error": "In our tests of r²SCAN on three strongly magnetic metals, the net moment's fall with pressure was within 12% of the measured one in two of them, but three times too small in YFe₂, and in 29 crystals whose d ln m/d ln V was 1 or more, another meta-GGA found no magnetic order in half, and typically differed by a factor of two in the rest."}, "notes": ["The values leave out spin–orbit coupling.", "The remaining notes are on the crystal's structure and ground state.", "r²SCAN+rVV10 can give a metal moments that are too large, or that the real one lacks, and can choose the wrong order."], "caution": "The crystal's structure or ground state is in some doubt; see the notes after the results.", "structure": {"cell": {"a": 10.205, "b": 4.824, "c": 10.245, "beta": 103.38}, "sites": [["Ba", "2e", 0.0813, 0.25, 0.3227], ["Ba", "2e", 0.2886, 0.25, 0.0135], ["Ba", "2e", 0.5945, 0.25, 0.3621], ["Bi", "2e", 0.6728, 0.25, 0.7235], ["Te", "2e", 0.1655, 0.25, 0.6704]], "relaxed_in": "r²SCAN+rVV10", "starting_structure": "a calculated one from the Alexandria database"}, "values": {"log_moment_slope_with_log_volume": 0.11, "hydrostatic_bulk_modulus_GPa": 21.6}, "ground_state": {"method": "r²SCAN+rVV10", "program": "dft", "energy_above_hull_meV_per_atom": 110, "magnetic_order": "ferromagnetic", "kind_of_order_is_decided_in_this_method": false}, "notes_on_the_results": {"notes": ["With 2% less and more volume (steps of 0.02 in ln V), and the shape and atoms relaxed, in the same magnetic order, the pressure changes by +0.44 and −0.43 GPa, which is a bulk modulus of 21.6 GPa. Each 1% of volume changes a by 0.37%, b by 0.19% and c by 0.47%, and the angles too.", "The integral of the spin density's size, which is 0.19 μB per atom, changes by −0.35% when squeezed and by +0.10% when stretched, so d ln m/d ln V is 0.11. The net moment changes by −0.002 and 0.000 μB per formula unit.", "The remaining notes are on the crystal's structure and ground state.", "The magnetic order is undecided, since a rougher run with opposed spins, which are slight within the atomic spheres, ended near or below parallel spins and wasn't followed up.", "Spin–orbit coupling takes the ground state's density of states at the Fermi level from 0.25 to 0.18 per eV per atom."]}, "run_times": {"this_property": ["r²SCAN+rVV10 relaxation in a fixed cell, 9 runs (10 atoms, 180 k-points, spin-polarised): from 45 s (1 step) to 2.8 min (4 steps) on 16 vCPUs (Intel Xeon), summing to 16 min."]}}